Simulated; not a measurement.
{"material": "amorphous Zr₁O₁.₄₅N₀.₃₆ on Ge", "family": "amorphous insulators on silicon, germanium and other cubic channels", "design": {"channel": "Ge", "host": "Zr", "guest": null, "share": 0.3, "nitrogen": 0.2}, "what": "one periodic stack of amorphous Zr₁O₁.₄₅N₀.₃₆ and Ge(001), with two interfaces", "formula": "Zr45Ge88N20O76", "method": "A stack is periodic, with two abrupt interfaces on Ge(001), and has no native oxide, interlayer, hydrogen or fixed charge. The insulator has just enough extra anions to take the electrons of the faces' cut bonds. The insulator was melted and quenched between the faces by the learned potential PET-MAD, with every mass set to 25 u, under restraints that keep the channel whole, its back bonds free of anions, the anions apart and the film unpolarised. Then r²SCAN relaxed it for up to about eight steps at one k-point, with the channel's inner planes held, and lined up the two sides by the potentials at their atoms. The insulator's edges are medians over 6 cells of the glass alone, which PET-MAD quenched and r²SCAN relaxed. They are from PBE0 with 1/ε∞ of exact exchange, in one snapshot of PET-MAD's zero-point and 300 K vibrations. The channel's edges are HSE06's at r²SCAN's lattice, with the valence edge raised as spin–orbit coupling raises r²SCAN's. The code is our DFT code, but for the channel's lattice and spin–orbit shift and the glass's ε∞, which are VASP's.", "check_against_measurements": {"summary": "This method failed its check, against internal photoemission from one group on 12 channels and photoemission from seven groups on silicon. Between channels, a change in the insulator's conduction edge over the channel's valence edge was 0.68 eV off (root mean square), where 0.5 was allowed and predicting no change gives 0.70. A change of insulator was 0.69 eV off for electrons, against 0.64, and 0.87 for holes, against 0.92. Without silica, both were about twice as far off as predicting no change. Against internal photoemission, the conduction edges of insulators other than silica lay 0.5 eV too low on silicon, on average, and 0.5 eV too high on germanium. Barriers for holes were 0.7 eV too high on average, and Al₂O₃'s and HfO₂'s on silicon 0.9 to 2.3 eV too high. Nine of the alloy channels weren't compared, SiGe among them. The channel's gap, which the barrier for electrons subtracts, is unchecked, as are the density, the permittivity and the bonds.", "properties": {}}, "caveats": ["The potential feels no long-range field, and it sets where the ions near the interface end up, and so the interface's dipole. Melting eight pairs again in r²SCAN moved their mean barriers by up to 0.7 eV, and the standard errors leave that out.", "A stack has a gap if r²SCAN gives it over 0.3 eV at its one k-point. The others are averaged in, and the mean is unsound if they are the majority.", "By our own rule, a cell is partly crystallised if its cations' strongest Bragg peak is over half a perfect crystal's. Glassy ones have 0.15 to 0.4 of it, and some lie between.", "The hybrid's gaps of these glasses can miss those of real films by about 2 eV either way. Silica's is 9.9 eV against a measured 8.9 (Afanas'ev and Stesmans, 2000)."], "this_stack": {"electron_barrier_ev": 2.053, "hole_barrier_ev": 1.468, "r2scan_gap_at_one_k_point_ev": 0.373}, "mean_of_all_stacks": {"electron_barrier_ev": 1.757, "hole_barrier_ev": 1.764, "percent_with_a_gap": 70.0}, "partly_crystallised": false, "strongest_bragg_peak_of_the_cations": 0.188, "mean_atom_of_the_channel_faces": {"bonds_to_insulator_anions": 1.875, "bonds_to_insulator_cations": 0.0, "bonds_along_the_face": 0.125, "share_with_under_four_bonds": 0.062}, "largest_force_left_ev_angstrom": 0.07, "quench_ps": 13.8, "structure_from_learned_potential": {"lattice_angstrom": [[11.361, 0.0, 0.0], [0.0, 11.361, 0.0], [0.0, 0.0, 31.749]], "sites_fractional": [["Ge", 0.028, 0.9993, 0.45], ["Ge", 0.2329, 0.2238, 0.4632], ["Ge", 0.9826, 0.5047, 0.4454], ["Ge", 0.2741, 0.8029, 0.4624], ["Ge", 0.4894, 0.9889, 0.4454], ["Ge", 0.7225, 0.1559, 0.4601], ["Ge", 0.5254, 0.535, 0.4401], ["Ge", 0.6999, 0.6865, 0.4404], ["Ge", 0.1248, 0.3631, 0.411], ["Ge", 0.3624, 0.1281, 0.4054], ["Ge", 0.1371, 0.8704, 0.4028], ["Ge", 0.359, 0.6381, 0.4085], ["Ge", 0.6086, 0.3696, 0.4023], ["Ge", 0.8728, 0.1033, 0.406], ["Ge", 0.6178, 0.861, 0.4032], ["Ge", 0.8641, 0.618, 0.3966], ["Ge", 0.9945, 0.2481, 0.3621], ["Ge", 0.2513, 0.9993, 0.3577], ["Ge", 0.9994, 0.7499, 0.359], ["Ge", 0.2435, 0.4953, 0.3627], ["Ge", 0.4892, 0.2417, 0.3579], ["Ge", 0.746, 0.9887, 0.359], ["Ge", 0.4897, 0.7453, 0.3582], ["Ge", 0.7443, 0.4872, 0.356], ["Ge", 0.125, 0.125, 0.3131], ["Ge", 0.375, 0.375, 0.3131], ["Ge", 0.125, 0.625, 0.3131], ["Ge", 0.375, 0.875, 0.3131], ["Ge", 0.625, 0.125, 0.3131], ["Ge", 0.875, 0.375, 0.3131], ["Ge", 0.625, 0.625, 0.3131], ["Ge", 0.875, 0.875, 0.3131], ["Ge", 0.0, 0.0, 0.2684], ["Ge", 0.25, 0.25, 0.2684], ["Ge", 0.0, 0.5, 0.2684], ["Ge", 0.25, 0.75, 0.2684], ["Ge", 0.5, 0.0, 0.2684], ["Ge", 0.75, 0.25, 0.2684], ["Ge", 0.5, 0.5, 0.2684], ["Ge", 0.75, 0.75, 0.2684], ["Ge", 0.125, 0.375, 0.2236], ["Ge", 0.375, 0.125, 0.2236], ["Ge", 0.125, 0.875, 0.2236], ["Ge", 0.375, 0.625, 0.2236], ["Ge", 0.625, 0.375, 0.2236], ["Ge", 0.875, 0.125, 0.2236], ["Ge", 0.625, 0.875, 0.2236], ["Ge", 0.875, 0.625, 0.2236], ["Ge", 0.0, 0.25, 0.1789], ["Ge", 0.25, 0.0, 0.1789], ["Ge", 0.0, 0.75, 0.1789], ["Ge", 0.25, 0.5, 0.1789], ["Ge", 0.5, 0.25, 0.1789], ["Ge", 0.75, 0.0, 0.1789], ["Ge", 0.5, 0.75, 0.1789], ["Ge", 0.75, 0.5, 0.1789], ["Ge", 0.125, 0.125, 0.1342], ["Ge", 0.375, 0.375, 0.1342], ["Ge", 0.125, 0.625, 0.1342], ["Ge", 0.375, 0.875, 0.1342], ["Ge", 0.625, 0.125, 0.1342], ["Ge", 0.875, 0.375, 0.1342], ["Ge", 0.625, 0.625, 0.1342], ["Ge", 0.875, 0.875, 0.1342], ["Ge", 0.0027, 0.9981, 0.0849], ["Ge", 0.2535, 0.2456, 0.0892], ["Ge", 0.0054, 0.5033, 0.0913], ["Ge", 0.2528, 0.7496, 0.085], ["Ge", 0.5062, 0.9956, 0.0866], ["Ge", 0.7515, 0.2421, 0.089], ["Ge", 0.4955, 0.504, 0.0906], ["Ge", 0.7545, 0.7505, 0.0893], ["Ge", 0.1301, 0.3802, 0.0481], ["Ge", 0.3781, 0.1211, 0.043], ["Ge", 0.1354, 0.8775, 0.0368], ["Ge", 0.3869, 0.6255, 0.0395], ["Ge", 0.6225, 0.3757, 0.0509], ["Ge", 0.8629, 0.1133, 0.0389], ["Ge", 0.6333, 0.8655, 0.0405], ["Ge", 0.8957, 0.6381, 0.0467], ["Ge", 0.9746, 0.2793, 0.0093], ["Ge", 0.277, 0.9935, 0.9913], ["Ge", 0.9878, 0.7756, 0.9913], ["Ge", 0.2693, 0.4814, 0.9985], ["Ge", 0.49, 0.2693, 0.0035], ["Ge", 0.7662, 0.9603, 0.9866], ["Ge", 0.5522, 0.7076, 0.9936], ["Ge", 0.7601, 0.5027, 0.0159], ["Zr", 0.9942, 0.9649, 0.7829], ["N", 0.8863, 0.8756, 0.9627], ["O", 0.3112, 0.2859, 0.8001], ["O", 0.6535, 0.9104, 0.5871], ["O", 0.393, 0.1836, 0.722], ["Zr", 0.0235, 0.7481, 0.5198], ["O", 0.8033, 0.4657, 0.666], ["O", 0.8158, 0.971, 0.7651], ["Zr", 0.9004, 0.3063, 0.6501], ["O", 0.3781, 0.3705, 0.9801], ["Zr", 0.0761, 0.6327, 0.8005], ["O", 0.48, 0.058, 0.6382], ["Zr", 0.9313, 0.8168, 0.8957], ["O", 0.6093, 0.9135, 0.7804], ["O", 0.4124, 0.6211, 0.601], ["O", 0.6548, 0.5493, 0.8457], ["O", 0.5865, 0.4662, 0.6363], ["N", 0.9197, 0.9409, 0.8468], ["O", 0.0314, 0.7851, 0.7667], ["O", 0.9788, 0.8955, 0.4867], ["Zr", 0.1218, 0.4633, 0.576], ["Zr", 0.3969, 0.3506, 0.7512], ["Zr", 0.443, 0.8669, 0.8073], ["Zr", 0.8929, 0.3728, 0.9248], ["O", 0.8803, 0.4209, 0.4737], ["O", 0.1963, 0.9667, 0.5993], ["O", 0.3278, 0.7651, 0.8368], ["N", 0.2022, 0.8002, 0.5146], ["O", 0.9024, 0.1321, 0.6639], ["O", 0.9893, 0.9568, 0.7048], ["O", 0.0127, 0.6894, 0.8616], ["N", 0.0327, 0.285, 0.9579], ["N", 0.0201, 0.5993, 0.691], ["N", 0.0007, 0.4828, 0.7789], ["O", 0.0011, 0.4356, 0.6268], ["Zr", 0.0548, 0.7732, 0.6999], ["N", 0.7046, 0.0744, 0.8422], ["O", 0.77, 0.7728, 0.8852], ["Zr", 0.6542, 0.1004, 0.7789], ["O", 0.2374, 0.4115, 0.6241], ["Zr", 0.4196, 0.5504, 0.5392], ["O", 0.7764, 0.7395, 0.7978], ["O", 0.7675, 0.194, 0.7408], ["N", 0.3857, 0.9114, 0.4793], ["O", 0.4877, 0.6955, 0.7838], ["O", 0.4821, 0.4697, 0.7898], ["Zr", 0.5451, 0.1912, 0.6797], ["O", 0.4776, 0.0651, 0.888], ["N", 0.7281, 0.684, 0.6115], ["O", 0.1607, 0.006, 0.7742], ["O", 0.2424, 0.3584, 0.7127], ["Zr", 0.5885, 0.8538, 0.7095], ["O", 0.9472, 0.7751, 0.6468], ["O", 0.8499, 0.3881, 0.9903], ["N", 0.4802, 0.7986, 0.6638], ["O", 0.0445, 0.7148, 0.9424], ["O", 0.9564, 0.1468, 0.793], ["Zr", 0.0952, 0.4693, 0.7242], ["O", 0.562, 0.8542, 0.8583], ["O", 0.0429, 0.3464, 0.5401], ["O", 0.0925, 0.2141, 0.636], ["N", 0.2307, 0.6053, 0.7606], ["Zr", 0.821, 0.8585, 0.6087], ["O", 0.2492, 0.5249, 0.5382], ["N", 0.602, 0.2046, 0.5567], ["O", 0.5973, 0.0683, 0.4783], ["O", 0.7395, 0.9003, 0.6732], ["O", 0.7697, 0.7018, 0.4889], ["Zr", 0.7417, 0.6378, 0.5476], ["Zr", 0.6588, 0.6271, 0.7836], ["Zr", 0.6729, 0.6072, 0.9094], ["O", 0.5414, 0.2368, 0.7896], ["Zr", 0.1108, 0.574, 0.9011], ["O", 0.2288, 0.5213, 0.9468], ["N", 0.3981, 0.8778, 0.7388], ["O", 0.4162, 0.281, 0.6449], ["Zr", 0.2897, 0.9475, 0.5428], ["Zr", 0.0603, 0.0413, 0.6433], ["N", 0.2242, 0.7866, 0.6785], ["Zr", 0.4401, 0.3967, 0.9123], ["Zr", 0.4705, 0.269, 0.5228], ["N", 0.4653, 0.3976, 0.5675], ["O", 0.1343, 0.0963, 0.4757], ["O", 0.6858, 0.2458, 0.6487], ["O", 0.6646, 0.997, 0.9422], ["O", 0.5673, 0.6675, 0.5424], ["O", 0.8334, 0.292, 0.5904], ["O", 0.8727, 0.7753, 0.555], ["O", 0.6385, 0.2884, 0.4512], ["Zr", 0.6291, 0.3827, 0.8206], ["Zr", 0.5346, 0.0421, 0.5792], ["O", 0.0323, 0.616, 0.4805], ["O", 0.7938, 0.3045, 0.8238], ["Zr", 0.8168, 0.035, 0.7049], ["Zr", 0.8744, 0.3288, 0.5277], ["Zr", 0.546, 0.7548, 0.6036], ["O", 0.9451, 0.9804, 0.6024], ["O", 0.2011, 0.075, 0.9531], ["Zr", 0.8688, 0.3494, 0.7662], ["N", 0.5409, 0.2937, 0.8697], ["O", 0.5501, 0.2296, 0.9549], ["Zr", 0.2522, 0.241, 0.6645], ["Zr", 0.3447, 0.7043, 0.716], ["O", 0.4219, 0.5481, 0.6931], ["O", 0.1917, 0.5647, 0.846], ["Zr", 0.7347, 0.8847, 0.8312], ["O", 0.476, 0.4537, 0.4864], ["O", 0.5895, 0.4677, 0.9305], ["N", 0.5505, 0.7336, 0.9377], ["N", 0.2373, 0.0563, 0.6778], ["Zr", 0.3289, 0.917, 0.6444], ["O", 0.7445, 0.458, 0.549], ["O", 0.0346, 0.4238, 0.8917], ["O", 0.8311, 0.5366, 0.9203], ["O", 0.6434, 0.6707, 0.7188], ["O", 0.0185, 0.611, 0.5769], ["Zr", 0.3565, 0.5971, 0.819], ["Zr", 0.4048, 0.4702, 0.6349], ["O", 0.8009, 0.2298, 0.9048], ["Zr", 0.9184, 0.596, 0.6372], ["O", 0.685, 0.6132, 0.9854], ["Zr", 0.3035, 0.0322, 0.742], ["Zr", 0.5164, 0.9034, 0.9193], ["O", 0.3871, 0.9178, 0.963], ["Zr", 0.648, 0.4966, 0.6963], ["O", 0.6115, 0.0466, 0.7143], ["N", 0.4162, 0.8867, 0.5811], ["O", 0.3966, 0.0428, 0.8032], ["O", 0.8175, 0.1791, 0.5026], ["Zr", 0.6295, 0.1591, 0.902], ["Zr", 0.6539, 0.3448, 0.5935], ["Zr", 0.4048, 0.191, 0.8412], ["O", 0.4076, 0.5224, 0.8734], ["O", 0.0396, 0.1495, 0.8795], ["O", 0.3893, 0.1106, 0.5424], ["N", 0.7225, 0.4613, 0.7611], ["O", 0.973, 0.3362, 0.7118], ["O", 0.5501, 0.3509, 0.7125], ["Zr", 0.1509, 0.2098, 0.9185], ["O", 0.3073, 0.2666, 0.8917], ["Zr", 0.8838, 0.1401, 0.8491]]}, "structure_after_r2scan": {"lattice_angstrom": [[11.361, 0.0, 0.0], [0.0, 11.361, 0.0], [0.0, 0.0, 31.749]], "sites_fractional": [["Ge", 0.0197, 0.0065, 0.4483], ["Ge", 0.225, 0.2289, 0.466], ["Ge", 0.9823, 0.5119, 0.4465], ["Ge", 0.2647, 0.816, 0.4638], ["Ge", 0.4875, 0.9935, 0.4471], ["Ge", 0.7219, 0.1635, 0.4609], ["Ge", 0.524, 0.5358, 0.4412], ["Ge", 0.7029, 0.686, 0.4428], ["Ge", 0.1247, 0.3688, 0.4084], ["Ge", 0.3607, 0.1368, 0.4044], ["Ge", 0.135, 0.8792, 0.403], ["Ge", 0.3584, 0.6442, 0.4109], ["Ge", 0.6107, 0.3764, 0.402], ["Ge", 0.8693, 0.1119, 0.4058], ["Ge", 0.6205, 0.8642, 0.4035], ["Ge", 0.8666, 0.6255, 0.3956], ["Ge", 0.9951, 0.251, 0.3617], ["Ge", 0.2544, 0.0028, 0.3579], ["Ge", 0.0038, 0.754, 0.3586], ["Ge", 0.2471, 0.5009, 0.3627], ["Ge", 0.4933, 0.245, 0.3579], ["Ge", 0.7469, 0.9919, 0.3591], ["Ge", 0.49, 0.7468, 0.3594], ["Ge", 0.7477, 0.4915, 0.3563], ["Ge", 0.125, 0.125, 0.3131], ["Ge", 0.375, 0.375, 0.3131], ["Ge", 0.125, 0.625, 0.3131], ["Ge", 0.375, 0.875, 0.3131], ["Ge", 0.625, 0.125, 0.3131], ["Ge", 0.875, 0.375, 0.3131], ["Ge", 0.625, 0.625, 0.3131], ["Ge", 0.875, 0.875, 0.3131], ["Ge", 0.0, 0.0, 0.2684], ["Ge", 0.25, 0.25, 0.2684], ["Ge", 0.0, 0.5, 0.2684], ["Ge", 0.25, 0.75, 0.2684], ["Ge", 0.5, 0.0, 0.2684], ["Ge", 0.75, 0.25, 0.2684], ["Ge", 0.5, 0.5, 0.2684], ["Ge", 0.75, 0.75, 0.2684], ["Ge", 0.125, 0.375, 0.2236], ["Ge", 0.375, 0.125, 0.2236], ["Ge", 0.125, 0.875, 0.2236], ["Ge", 0.375, 0.625, 0.2236], ["Ge", 0.625, 0.375, 0.2236], ["Ge", 0.875, 0.125, 0.2236], ["Ge", 0.625, 0.875, 0.2236], ["Ge", 0.875, 0.625, 0.2236], ["Ge", 0.0, 0.25, 0.1789], ["Ge", 0.25, 0.0, 0.1789], ["Ge", 0.0, 0.75, 0.1789], ["Ge", 0.25, 0.5, 0.1789], ["Ge", 0.5, 0.25, 0.1789], ["Ge", 0.75, 0.0, 0.1789], ["Ge", 0.5, 0.75, 0.1789], ["Ge", 0.75, 0.5, 0.1789], ["Ge", 0.125, 0.125, 0.1342], ["Ge", 0.375, 0.375, 0.1342], ["Ge", 0.125, 0.625, 0.1342], ["Ge", 0.375, 0.875, 0.1342], ["Ge", 0.625, 0.125, 0.1342], ["Ge", 0.875, 0.375, 0.1342], ["Ge", 0.625, 0.625, 0.1342], ["Ge", 0.875, 0.875, 0.1342], ["Ge", 0.9997, 0.001, 0.0854], ["Ge", 0.2512, 0.2478, 0.0899], ["Ge", 0.0037, 0.5056, 0.0914], ["Ge", 0.2513, 0.7504, 0.0858], ["Ge", 0.5044, 0.9972, 0.0875], ["Ge", 0.7495, 0.244, 0.0892], ["Ge", 0.4934, 0.505, 0.0912], ["Ge", 0.7534, 0.7517, 0.0895], ["Ge", 0.1252, 0.3793, 0.0483], ["Ge", 0.3768, 0.1245, 0.0442], ["Ge", 0.1316, 0.8791, 0.0384], ["Ge", 0.3827, 0.6257, 0.0398], ["Ge", 0.6199, 0.3779, 0.0511], ["Ge", 0.8602, 0.1169, 0.0384], ["Ge", 0.6297, 0.8674, 0.0414], ["Ge", 0.8929, 0.6393, 0.0463], ["Ge", 0.9694, 0.2839, 0.0087], ["Ge", 0.2713, 0.9983, 0.9941], ["Ge", 0.9839, 0.7797, 0.9925], ["Ge", 0.2639, 0.4812, 0.9997], ["Ge", 0.4866, 0.2729, 0.0046], ["Ge", 0.7611, 0.9629, 0.988], ["Ge", 0.5465, 0.7122, 0.995], ["Ge", 0.7551, 0.5064, 0.0162], ["Zr", 0.9861, 0.9719, 0.7839], ["N", 0.8812, 0.8784, 0.9645], ["O", 0.3056, 0.2962, 0.8015], ["O", 0.6472, 0.9201, 0.5899], ["O", 0.3819, 0.1941, 0.7229], ["Zr", 0.0095, 0.7577, 0.518], ["O", 0.799, 0.4715, 0.6661], ["O", 0.8074, 0.9806, 0.7666], ["Zr", 0.906, 0.3165, 0.6513], ["O", 0.3722, 0.3708, 0.9819], ["Zr", 0.0671, 0.6423, 0.8022], ["O", 0.4702, 0.0644, 0.6415], ["Zr", 0.9252, 0.8234, 0.8971], ["O", 0.6018, 0.9211, 0.7823], ["O", 0.4107, 0.6294, 0.6015], ["O", 0.6474, 0.557, 0.8471], ["O", 0.5816, 0.4726, 0.638], ["N", 0.9122, 0.9483, 0.8484], ["O", 0.0236, 0.7933, 0.7676], ["O", 0.9641, 0.9035, 0.4838], ["Zr", 0.1187, 0.4778, 0.5758], ["Zr", 0.3885, 0.3621, 0.7523], ["Zr", 0.4359, 0.8751, 0.8088], ["Zr", 0.8857, 0.3807, 0.9248], ["O", 0.8816, 0.4307, 0.4757], ["O", 0.1907, 0.9764, 0.6014], ["O", 0.3205, 0.7736, 0.8384], ["N", 0.1876, 0.8174, 0.5147], ["O", 0.8972, 0.1438, 0.6665], ["O", 0.9811, 0.9656, 0.7063], ["O", 0.0071, 0.6971, 0.8633], ["N", 0.0284, 0.2979, 0.9575], ["N", 0.0091, 0.6094, 0.6934], ["N", 0.9932, 0.4922, 0.7808], ["O", 0.0018, 0.45, 0.6277], ["Zr", 0.047, 0.7824, 0.7008], ["N", 0.698, 0.0816, 0.844], ["O", 0.7636, 0.7795, 0.887], ["Zr", 0.6478, 0.1068, 0.7807], ["O", 0.2334, 0.4206, 0.6234], ["Zr", 0.4187, 0.5588, 0.5403], ["O", 0.7683, 0.7469, 0.7992], ["O", 0.7585, 0.2032, 0.7425], ["N", 0.3806, 0.921, 0.48], ["O", 0.4783, 0.7042, 0.7846], ["O", 0.4756, 0.4792, 0.7912], ["Zr", 0.5364, 0.1986, 0.6825], ["O", 0.4726, 0.0707, 0.8894], ["N", 0.7267, 0.6913, 0.6128], ["O", 0.1526, 0.0129, 0.7761], ["O", 0.2349, 0.3695, 0.7135], ["Zr", 0.5845, 0.8609, 0.7108], ["O", 0.9443, 0.7833, 0.6469], ["O", 0.8432, 0.3894, 0.991], ["N", 0.4757, 0.806, 0.6652], ["O", 0.042, 0.7195, 0.9441], ["O", 0.9484, 0.1542, 0.7948], ["Zr", 0.0887, 0.48, 0.726], ["O", 0.5544, 0.8594, 0.8602], ["O", 0.0417, 0.3563, 0.5413], ["O", 0.0854, 0.2253, 0.6382], ["N", 0.2235, 0.6115, 0.762], ["Zr", 0.8163, 0.8689, 0.6101], ["O", 0.2475, 0.5413, 0.5388], ["N", 0.5975, 0.2106, 0.5588], ["O", 0.5949, 0.0768, 0.478], ["O", 0.7336, 0.9091, 0.6747], ["O", 0.7836, 0.6965, 0.4891], ["Zr", 0.7404, 0.6447, 0.5496], ["Zr", 0.6505, 0.6346, 0.785], ["Zr", 0.6635, 0.614, 0.9105], ["O", 0.5343, 0.2444, 0.7911], ["Zr", 0.1077, 0.5808, 0.9023], ["O", 0.2263, 0.5204, 0.9476], ["N", 0.3913, 0.8881, 0.7394], ["O", 0.41, 0.2892, 0.6459], ["Zr", 0.2833, 0.9567, 0.5461], ["Zr", 0.0521, 0.0514, 0.6463], ["N", 0.2183, 0.7933, 0.6799], ["Zr", 0.4305, 0.4042, 0.9138], ["Zr", 0.4662, 0.2762, 0.5262], ["N", 0.4606, 0.406, 0.5693], ["O", 0.1245, 0.1053, 0.4737], ["O", 0.6749, 0.2486, 0.6498], ["O", 0.6594, 0.0016, 0.9445], ["O", 0.5679, 0.6769, 0.5427], ["O", 0.8317, 0.2993, 0.5926], ["O", 0.8635, 0.7927, 0.5546], ["O", 0.6438, 0.2967, 0.4498], ["Zr", 0.6217, 0.3897, 0.8216], ["Zr", 0.5274, 0.0496, 0.5829], ["O", 0.0386, 0.6261, 0.4781], ["O", 0.7883, 0.3152, 0.8263], ["Zr", 0.8074, 0.0466, 0.7065], ["Zr", 0.8723, 0.3378, 0.5301], ["Zr", 0.5412, 0.7631, 0.6056], ["O", 0.9396, 0.9909, 0.6045], ["O", 0.1897, 0.0804, 0.9575], ["Zr", 0.8637, 0.3581, 0.7687], ["N", 0.5339, 0.3011, 0.8713], ["O", 0.5459, 0.2344, 0.9562], ["Zr", 0.247, 0.2507, 0.666], ["Zr", 0.3379, 0.7116, 0.7175], ["O", 0.4122, 0.556, 0.694], ["O", 0.1847, 0.5722, 0.8467], ["Zr", 0.7265, 0.8908, 0.8333], ["O", 0.476, 0.4576, 0.4878], ["O", 0.5779, 0.476, 0.9325], ["N", 0.544, 0.7409, 0.9396], ["N", 0.2281, 0.0647, 0.6795], ["Zr", 0.3205, 0.925, 0.6469], ["O", 0.7422, 0.4646, 0.5512], ["O", 0.024, 0.4365, 0.8917], ["O", 0.8203, 0.5432, 0.9232], ["O", 0.6379, 0.6765, 0.7201], ["O", 0.0032, 0.6187, 0.5739], ["Zr", 0.3488, 0.6059, 0.8204], ["Zr", 0.3999, 0.4779, 0.6356], ["O", 0.7962, 0.2339, 0.9066], ["Zr", 0.9112, 0.6048, 0.6382], ["O", 0.678, 0.6182, 0.9871], ["Zr", 0.2948, 0.0409, 0.7436], ["Zr", 0.5099, 0.9109, 0.9212], ["O", 0.3799, 0.9242, 0.9648], ["Zr", 0.6442, 0.5033, 0.6976], ["O", 0.6062, 0.0541, 0.7161], ["N", 0.4104, 0.8937, 0.5831], ["O", 0.3884, 0.0502, 0.8048], ["O", 0.814, 0.1899, 0.5037], ["Zr", 0.6238, 0.166, 0.9027], ["Zr", 0.6522, 0.3504, 0.5964], ["Zr", 0.3978, 0.1992, 0.8421], ["O", 0.3984, 0.5304, 0.8751], ["O", 0.0363, 0.1536, 0.881], ["O", 0.3823, 0.1182, 0.5445], ["N", 0.7164, 0.4691, 0.7626], ["O", 0.9674, 0.3465, 0.714], ["O", 0.5416, 0.3602, 0.7139], ["Zr", 0.1463, 0.2126, 0.9205], ["O", 0.3003, 0.2707, 0.8931], ["Zr", 0.8787, 0.1464, 0.8511]]}, "definitions": "The barrier for holes is the channel's valence edge less the insulator's, and that for electrons is the insulator's conduction edge less the channel's. By our own rule, the glass's valence edge passes over one filled level for every 20 anions, which in oxides usually puts it 0.2 to 0.7 eV under the highest, and with nitrogen can put it further. Its conduction edge passes over up to as many empty levels that are spread over fewer than ten atoms.", "run_times": ["r²SCAN and HSE06 on the channel's crystal in our DFT code (8 atoms): 44 s on 16 vCPUs (Intel Xeon).", "melt, quench and vibrations of the glass with PET-MAD, 6 runs (101 atoms): 2,112 to 2,162 s each on 4 vCPUs (AMD EPYC).", "r²SCAN relaxation of the glass in our DFT code, 6 runs (101 atoms): 88 to 740 s each on 16 vCPUs (AMD EPYC).", "levels of the glass in our DFT code, once with HSE06 and twice with dielectric-dependent PBE0, 6 runs (101 atoms): 194 to 850 s each on 16 vCPUs (AMD EPYC, Intel Xeon).", "melt and quench of the insulator on the channel with PET-MAD, 10 runs (229 atoms): 577 to 1,479 s each on 16 vCPUs (AMD EPYC, Intel Xeon).", "r²SCAN relaxation of the stack in our DFT code, 10 runs (229 atoms): 229 to 652 s each on 16 vCPUs (AMD EPYC, Intel Xeon)."]}